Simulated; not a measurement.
{"formula": "NiAl2O4", "space_group": "Imma", "property": "magnetic ground state among collinear orders", "method": {"name": "r²SCAN+U (U = 2.4 eV on Ni)", "program": "dft", "known_error": "On oxides and halides with a U in our tests, it told rightly whether a magnet has a net moment or is an antiferromagnet in 158 of 184, missed measured ordered moments by 0.3 μB on average, and gave an order to 10 of 11 that really have none. Its competing phases and elements may have used one too. Put on one zero, their energies agreed within 0.13 meV per atom in nine of ten, but about one magnetic run in fifty ended in another state."}, "notes": ["The moments are spins alone, and a site's is that within a sphere whose radius is about 0.4 of its atom's shortest bond.", "A label such as O2 counts that element's sites, in the structure's order.", "In our tests on oxides of divalent Mn or Ni, the gap in r²SCAN with a U was mostly too narrow, by up to 1.8 eV.", "With a U, an order of the d orbitals can distort a crystal far more than it really does."], "caution": "Some of these results are doubtful; see the notes after them.", "values": {"magnetic_order": "antiferromagnetic", "kind_of_order_is_decided_in_this_method": true, "net_moment_μB_per_formula_unit": 0.0, "site_moments_μB": {"Ni": [1.67, -1.67], "O2": [0.04, -0.04]}, "list_of_orders": [{"order": "the ground state's order (spins opposed in all of the Ni–Ni pairs at 3.39 Å and none at 3.62 Å)", "energy_meV_per_magnetic_atom": -7.2}, {"order": "spins opposed in all of the Ni–Ni pairs at 3.39 Å and half at 3.62 Å", "energy_meV_per_magnetic_atom": -6.5}, {"order": "spins opposed in half of the Ni–Ni pairs at 3.39 Å and half at 3.62 Å", "energy_meV_per_magnetic_atom": -5.7}, {"order": "spins opposed in half of the Ni–Ni pairs at 3.39 Å and all at 3.62 Å", "energy_meV_per_magnetic_atom": -5.6}, {"order": "parallel spins", "energy_meV_per_magnetic_atom": 0}]}, "structure": {"cell": {"a": 5.693, "b": 5.859, "c": 7.938}, "sites": [["Ni", "4e", 0, 0.25, 0.634], ["Al", "4a", 0, 0, 0], ["Al", "4c", 0.25, 0.25, 0.25], ["O", "8h", 0, 0.0357, 0.2382], ["O", "8i", 0.2213, 0.25, 0.0096]], "relaxed_in": "r²SCAN+U (U = 2.4 eV on Ni)", "starting_structure": "a calculated one from the Materials Project"}, "ground_state": {"method": "r²SCAN+U", "program": "dft", "energy_above_hull_meV_per_atom": 61}, "notes_on_the_results": {"notes": ["By their coarse meshes of k-points, the list's energies can be several meV off.", "The crystal's relaxation began in space group Fd-3m with 14 atoms in the primitive cell, and didn't keep that symmetry.", "The crystal lies 61 meV per atom above another structure of this formula, one from OQMD in space group P4_122.", "Spins are opposed in all of the Ni–Ni pairs at 3.39 Å and in none at 3.62 Å. The spins form alternating (100) layers, 2.8 Å apart. In the usual cubic axes of the undistorted crystal, they are (110) layers.", "This is the lowest state found from ten collinear starts. The list's distances and energies, per Ni, are from rougher runs with fewer k-points, on the structure relaxed from parallel spins. With the full k-points, and relaxed only where that promised a gain, this state lies 7.2 meV per Ni below parallel spins. Relaxing this order promised next to no gain, so its structure is the one to which the parallel start relaxed. The list leaves out further states, from −5.6 up.", "The electrons with a U may settle in several states, and this is the lowest that a search found in this cell. The orbitals with a U have less symmetry than the starting structure, and the atoms were free to follow. A run that starts from free atoms' orbitals, with high parallel spins, ends instead in a metal. That lies 153 meV per atom above the lowest state that a search of the orbitals finds, with both on a starting guess that a learned potential had relaxed and DFT hadn't."]}}